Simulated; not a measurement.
{"formula": "Cs4AuI3", "space_group": "Cmmm", "property": "orbital make-up of the electronic states", "method": {"name": "r²SCAN+rVV10, with Löwdin's projections of the states", "program": "our DFT code", "known_error": "In our tests on 61 crystals, our DFT code and VASP agreed within 0.05 eV on a centre and 1 point on a share nine times in ten, but another choice of orbitals often changes a share by 10 to 60% of itself, and typically moves a centre by 0.1 eV, or by 0.3 for an early metal's d and 0.7 for a metal's p."}, "notes": ["Our DFT code projects the states on free atoms' orbitals, made orthogonal by Löwdin's method, and our own script averages over energy, so counts and shares are approximate.", "A shell's centre is the mean energy of the middle 80% of its filled states, over all its element's atoms, and its marks are the means around their 10% and 90% points. Its count includes its share of the bonds, so a formally empty shell has one too.", "Energies are from the valence-band top, and states are counted down to −12 eV, or −17 for Cs 5p and I 5p. A shell may have gaps between its marks, so its centre is a mean and needn't be a level. Weight in a distant band can pull a mark far out, and the centre too.", "The shares of the highest filled and the lowest empty state are means over any states that are degenerate with them. Those within 0.3 eV can differ, since a flatter band nearby can outweigh that state.", "The empty d shell of Cs isn't projected on, so the other atoms' shares take in part of that weight.", "These states are calculated without spin–orbit coupling, which would split Au 5d, Cs 5p and I 5p.", "The remaining notes are on the crystal's structure and ground state.", "In our tests on compounds of Rh, Ir, Pd, Pt or Au with oxygen or a halogen, the gap in r²SCAN+rVV10 was typically 30 to 50% narrower than HSE06's, which may itself be too wide."], "caution": "Some of these results are doubtful; see the notes after them.", "values": {"filled_shells": {"Cs 5p": {"electrons_per_atom": 6.0, "centre_eV": -7.33, "lower_mark_eV": -7.4, "upper_mark_eV": -7.2}, "Au 5d": {"electrons_per_atom": 10.0, "centre_eV": -0.95, "lower_mark_eV": -1.0, "upper_mark_eV": -0.9}, "I 5p": {"electrons_per_atom": 5.7, "centre_eV": -0.85, "lower_mark_eV": -1.2, "upper_mark_eV": -0.6}}, "shares_within_0.3_eV_of_the_valence_band_top_percent": {"I 5p": 13, "the rest": 87}, "shares_within_0.3_eV_of_the_conduction_band_bottom_percent": {"I 5p": 3, "the rest": 97}, "shares_of_the_highest_filled_state_percent": {"I 5p": 8, "the rest": 92}, "shares_of_the_lowest_empty_state_percent": {"I 5p": 3, "the rest": 97}}, "structure": {"cell": {"a": 10.69, "b": 15.109, "c": 5.342}, "sites": [["Cs", "4g", 0.2615, 0, 0], ["Cs", "4j", 0, 0.2564, 0.5], ["Au", "2c", 0.5, 0, 0.5], ["I", "2d", 0, 0, 0.5], ["I", "4e", 0.25, 0.25, 0]], "relaxed_in": "r²SCAN+rVV10", "starting_structure": "a calculated one from the Alexandria database"}, "ground_state": {"method": "r²SCAN+rVV10", "program": "our DFT code", "energy_above_hull_meV_per_atom": 66, "magnetic_order": "none"}, "notes_on_the_results": {"notes": ["The highest energy at which Cs 5p holds most of the states is −7.17 eV, and the next band begins 5.80 eV above that.", "The rest of the states lies in shells that aren't named, such as most elements' outer s, or in no orbital, as between the atoms. At the valence-band top and conduction-band bottom it is so large that the named shells are a poor description. Most metals' empty p shells aren't projected on, so their neighbours' counts and shares take in part of that weight."]}, "run_times": {"this_property": ["Our DFT code, r²SCAN+rVV10 single point with density of states (8 atoms, 45 k-points, 539-point k-mesh for the density of states): 19 s on 16 vCPUs (AMD EPYC)."]}}